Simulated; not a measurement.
{"formula": "Rb2Zn3GeP4", "space_group": "C222", "property": "relaxed structure and formation energy", "method": {"name": "r²SCAN", "program": "dft", "known_error": "On compounds other than oxides and halides in our tests, it missed measured formation enthalpies by 0.06 eV per atom and volumes by 1.6% on average. Its competing phases and elements may have used any of our builds. Put on one zero, their energies agreed within 0.13 meV per atom in nine of ten, but about one magnetic run in fifty ended in another state."}, "notes": ["A learned potential took the relaxation's first steps, and DFT finished it. No distortion of lower symmetry was looked for, except any that an order of spins or orbitals brings, so the crystal may be unstable against one.", "The hull is built from a list of measured and predicted phases of these elements, in the same method. Most of those were relaxed by a learned potential and then loosely by DFT, which in a few left the potential's cell as it was.", "A label such as Zn1 counts that element's sites, in the structure's order.", "Our list of phases has no other structure of this formula, so none was compared."], "caution": "Some of these results are doubtful; see the notes after them.", "values": {"formation_energy_eV_per_atom": -0.408, "energy_above_hull_meV_per_atom": 40, "cohesive_energy_eV_per_atom": 2.74, "band_gap_eV": 0.31, "gap_is_direct": true, "least_direct_gap_eV": 0.31, "density_g_per_cm3": 4.06, "volume_Å3_per_atom": 23.02, "magnetic_order": "none", "dimensions_of_bonding": 3, "is_polar": false, "nearest_neighbours_Å": {"Ge–P": 2.38, "Zn–P": 2.45, "Rb–P": 3.53}, "neighbours": {"Rb": "8 P (4 at 3.53, 2 at 3.61 and 2 at 3.62 Å) [RbP₈ cube]", "Zn1": "4 P at 2.45 Å, 2 Ge at 2.82 Å and 2 Zn at 2.82 Å [ZnP₄ tetrahedron, angles 106 to 113°]", "Zn2": "4 P at 2.52 Å and 4 Zn at 2.82 Å [ZnP₄ tetrahedron]", "Zn3": "4 P at 2.45 Å, 2 Zn at 2.82 Å and 2 Ge at 2.82 Å [ZnP₄ tetrahedron, angles 106 to 113°]", "Ge": "4 P at 2.38 Å and 4 Zn at 2.82 Å [GeP₄ tetrahedron]", "P": "1 Ge at 2.38 Å, 3 Zn (2 at 2.45 and 1 at 2.52 Å) and 4 Rb (2 at 3.53, 1 at 3.61 and 1 at 3.62 Å)"}, "shortest_distances_of_other_pairs_Å": {"Rb–Rb": 3.97}, "lowest_mixture_of_other_formulas": [{"formula": "RbZnP", "space_group": "P6_3/mmc", "share_of_atoms": 0.6, "formation_energy_eV_per_atom": -0.553, "structure_is_by_analogy": true}, {"formula": "ZnGeP2", "space_group": "I-42d", "share_of_atoms": 0.4, "formation_energy_eV_per_atom": -0.29, "structure_is_from": "the Materials Project"}], "energy_above_that_mixture_meV_per_atom": 40}, "structure": {"cell": {"a": 5.648, "b": 14.449, "c": 5.642}, "sites": [["Rb", "4k", 0.25, 0.25, 0.2477], ["Zn", "2a", 0, 0, 0], ["Zn", "2b", 0, 0.5, 0], ["Zn", "2c", 0.5, 0, 0.5], ["Ge", "2d", 0, 0, 0.5], ["P", "8l", 0.2396, 0.0985, 0.7395]], "relaxed_in": "r²SCAN", "before_relaxation": {"source": "a calculated one, made by putting other elements into a structure from the Materials Project or the Crystallography Open Database and relaxing it with the learned potential PET-OMat", "space_group": "C222", "cell": {"a": 5.736, "b": 14.433, "c": 5.729}, "sites": [["Rb", "4k", 0.25, 0.25, 0.2489], ["Zn", "2a", 0, 0, 0], ["Zn", "2b", 0, 0.5, 0], ["Zn", "2c", 0.5, 0, 0.5], ["Ge", "2d", 0, 0, 0.5], ["P", "8l", 0.2412, 0.099, 0.7411]]}}, "notes_on_the_results": {"notes": ["With a gap as narrow as this crystal's, r²SCAN can put the wrong valley lowest, as it does in Ge.", "Through their 4 P, Zn1 and Zn3 each share edges with 2 Zn and 2 Ge, and corners with 4 Zn (Zn–P–Zn 109°). Through its 4 P, Zn2 shares edges with 4 Zn, and corners with 4 Ge. Through its 4 P, Ge shares edges with 4 Zn, and corners with 4 Zn. That count leaves out Rb.", "The formation energy is relative to bcc Rb, hcp Zn, diamond Ge and black P (measured enthalpies usually start from red P or else from white P, which lies higher).", "No moments survive from a start with parallel spins.", "The band gap is direct, at Γ.", "In r²SCAN, a gap as narrow as this crystal's is often half the real one, or less."]}, "run_times": {"relaxation_and_ground_state": ["The learned potential PET-MAD, first guess at the structure, which DFT may not use (10 atoms): 15 s on 4 vCPUs (Intel Xeon).", "r²SCAN single point, 5 runs (10 atoms): from 8 s (75 k-points, light settings) to 36 s (192 k-points) on 4 vCPUs (Intel Xeon), summing to 1.9 min.", "r²SCAN relaxation (10 atoms, 96 k-points, 5 steps): 28 s on 4 vCPUs (Intel Xeon).", "r²SCAN single point with band energies (10 atoms, 120 k-points, bands at 114 k-points): 14 s on 16 vCPUs (Intel Xeon).", "r²SCAN single point with band energies, 3 runs (10 atoms, 120 k-points): from 19 s (bands at 1 k-point) to 25 s (bands at 5 k-points) on 4 vCPUs (Intel Xeon), summing to 66 s.", "Together these used 19 vCPU-minutes."]}}